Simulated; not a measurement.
{"formula": "Bi2Ge2Te5", "space_group": "P-3m1", "property": "Bader charges", "method": {"name": "r²SCAN+rVV10, with Bader's analysis of the density", "program": "our DFT code", "known_error": "In our tests on over 100 crystals, our DFT code's and VASP's mean charges of an element differed by 0.01 e in the median, and by about 0.3 e at most, in perchlorates, where our DFT code's match a calculation with all the electrons."}, "notes": ["Sites are numbered by element in the order of the structure's list, and are given only where an element's atoms differ by 0.05 e or more.", "A Bader charge is not an oxidation state: in a salt it's usually smaller, and in an alloy it also counts how the atoms share the space.", "Our own script averages the atoms' charges, and gives any maximum of the density on a bond between two like atoms of a non-metal or metalloid to those atoms.", "The values leave out spin–orbit coupling.", "The remaining notes are on the crystal's structure and ground state.", "Without spin–orbit coupling, the gap in r²SCAN+rVV10 of a compound of Pb, Bi or Po can be far wider than the real one, as it is in PbTe and Bi₂Te₃.", "With spin–orbit coupling a gap in r²SCAN+rVV10 is usually too narrow, so it needn't be nearer the real one than the gap without."], "values": {"mean_charges_e": {"Bi": 0.74, "Ge": 0.46, "Te": -0.48}, "charges_of_unlike_sites_e": {"Te1": -0.45, "Te2": -0.42, "Te3": -0.55}, "mean_basin_volumes_Å3": {"Bi": 27.0, "Ge": 20.3, "Te": 36.9}}, "structure": {"cell": {"a": 4.303, "c": 17.429}, "sites": [["Bi", "2c", 0, 0, 0.3124], ["Ge", "2d", "1/3", "2/3", 0.0966], ["Te", "1a", 0, 0, 0], ["Te", "2d", "1/3", "2/3", 0.4133], ["Te", "2d", "1/3", "2/3", 0.8087]], "relaxed_in": "r²SCAN+rVV10", "starting_structure": "a calculated one from the Materials Project"}, "ground_state": {"method": "r²SCAN+rVV10", "program": "our DFT code", "energy_above_hull_meV_per_atom": 35, "magnetic_order": "none"}, "run_times": {"this_property": ["Our DFT code, r²SCAN+rVV10 single point with Bader charges (9 atoms, 225 k-points): 24 s on 4 vCPUs (AMD EPYC)."]}}